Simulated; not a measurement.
{"formula": "ZnSeBr", "space_group": "P2/m", "property": "relaxed structure and formation energy", "method": {"name": "r²SCAN+rVV10", "program": "dft", "known_error": "On layered crystals in our tests, it missed measured formation enthalpies by 0.08 eV per atom and volumes by 1.9% on average. Its competing phases and elements may have used any of our builds. Put on one zero, their energies agreed within 0.13 meV per atom in nine of ten, but about one magnetic run in fifty ended in another state."}, "notes": ["A learned potential took the relaxation's first steps, and DFT finished it. No distortion of lower symmetry was looked for, except any that an order of spins or orbitals brings, so the crystal may be unstable against one.", "The hull is built from a list of measured and predicted phases of these elements, in the same method. Most of those were relaxed by a learned potential and then loosely by DFT, which in a few left the potential's cell as it was.", "The formation energy is relative to hcp Zn, trigonal Se and solid Br₂.", "Our list of phases has no other structure of this formula, so none was compared.", "The gap in r²SCAN+rVV10 is typically 20 to 30% too narrow, by our tests."], "structure": {"cell": {"a": 6, "b": 3.92, "c": 6.846, "beta": 103.63}, "sites": [["Zn", "2m", 0.1095, 0, 0.3018], ["Se", "2n", 0.185, 0.5, 0.1147], ["Br", "2m", 0.2919, 0, 0.6604]], "relaxed_in": "r²SCAN+rVV10", "before_relaxation": {"source": "a calculated one from the Alexandria database", "space_group": "P-1", "cell": {"a": 4, "b": 6.557, "c": 7.127, "alpha": 75.18, "beta": 89.95, "gamma": 89.33}, "sites": [["Zn", "2i", 0.0011, 0.4178, 0.3018], ["Se", "2i", 0.497, 0.6628, 0.8736], ["Br", "2i", 0.0059, 0.2196, 0.6487]]}}, "values": {"formation_energy_eV_per_atom": -0.735, "energy_above_hull_meV_per_atom": 47, "cohesive_energy_eV_per_atom": 2.69, "band_gap_eV": 1.84, "gap_is_direct": false, "least_direct_gap_eV": 1.94, "density_g_per_cm3": 4.76, "volume_Å3_per_atom": 26.08, "magnetic_order": "none", "dimensions_of_bonding": 2, "is_polar": false, "nearest_neighbours_Å": {"Se–Se": 2.4, "Zn–Br": 2.44}, "neighbours": {"Zn": "2 Br at 2.44 and 2.48 Å and 2 Se at 2.44 Å [ZnBr₂Se₂ tetrahedron, angles 96 to 116°]", "Se": "1 Se at 2.40 Å and 2 Zn at 2.44 Å", "Br": "2 Zn at 2.44 and 2.48 Å (84° apart)"}, "shortest_distances_of_other_pairs_Å": {"Zn–Zn": 3.28}, "lowest_mixture_of_other_formulas": [{"formula": "ZnBr2", "space_group": "I4_1/acd", "share_of_atoms": 0.5, "formation_energy_eV_per_atom": -1.011, "structure_is_from": "the Materials Project"}, {"formula": "ZnSe", "space_group": "F-43m", "share_of_atoms": 0.333, "formation_energy_eV_per_atom": -0.828, "structure_is_from": "the Materials Project"}, {"formula": "Se", "share_of_atoms": 0.167}], "energy_above_that_mixture_meV_per_atom": 47}, "notes_on_the_results": {"notes": ["The crystal's relaxation began in space group P-1 with 6 atoms in the primitive cell, and ended within 0.03 Å of the higher symmetry of space group P2/m.", "Through its 2 Se and 2 Br, Zn shares an edge with 1 Zn, and corners with 2 Zn (Zn–Se–Zn 107°).", "The strongest bonds, judged by their lengths, form layers, and the shortest contact between those is Zn–Br at 3.54 Å.", "No moments survive from a start with parallel spins.", "The band gap is indirect, from the zone-boundary point k = (0, 0, 0.5) to a point near k = (0.24, 0, 0.16). The least direct gap lies at a point near k = (0.22, 0, 0.2). Here k is in the reciprocal axes of the conventional cell."]}, "run_times": {"relaxation_and_ground_state": ["The learned potential PET-MAD, first guess at the structure, which DFT may not use (6 atoms): 16 s on 4 vCPUs (Intel Xeon).", "r²SCAN+rVV10 single point (6 atoms, 54 k-points, spin-polarised): 8 s on 4 vCPUs (Intel Xeon).", "r²SCAN+rVV10 relaxation, 2 runs (6 atoms): 10 s (54 k-points, 9 steps) and 16 s (280 k-points, 5 steps) on 16 vCPUs (Intel Xeon).", "r²SCAN+rVV10 single point with band energies (6 atoms, 60 k-points, bands at 215 k-points): 4 s on 16 vCPUs (Intel Xeon).", "r²SCAN+rVV10 single point with band energies (6 atoms, 60 k-points, bands at 38 k-points): 6 s on 4 vCPUs (Intel Xeon).", "Together these used 10 vCPU-minutes."]}}